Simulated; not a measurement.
{"formula": "GeV3O9", "space_group": "Cc", "property": "surface energy and band edges", "of": {"face": "(1 0 -1)", "terminations": ["half a plane of O, with O at 1.09 Å beneath it as cut", "O, with half a plane of O at 0.66 Å and GeV at 1.23 Å beneath it as cut"]}, "method": {"name": "r²SCAN+U (U = 1 eV on V) on a slab", "program": "dft"}, "notes": ["The cut isn't flat, but goes round some atoms.", "The cut breaks 5.2 Ge–O (1.88 to 1.89 Å) and 2.6 V–O (1.84 Å) bonds per nm², for the two new faces together.", "The slab's two sides differ, so its energy and stress are their means, and any pair of numbers is in the order of the terminations.", "In the slab's middle, the orbitals that have a U started from the crystal's own filling. Near its faces they went on from a thinner slab's, which had started from that too. The free atoms were slightly shaken. The outer ions' other fillings weren't searched, and one may lie lower.", "The slab is bare and stoichiometric. A learned potential (PET-OMat) chose its cut and starting positions, from which r²SCAN+U relaxed it, with its middle held.", "The remaining notes are on the crystal's structure and ground state.", "r²SCAN+U can choose the wrong magnetic order, or give one to a crystal that really has none.", "A U can give moments to a compound with one d electron that really has none, as it does the metal SrVO₃, and VO₂, whose ions really pair."], "caution": "Some of these results are doubtful; see the notes after them.", "values": {"mean_surface_energy_J_per_m2": null, "ionisation_energy_eV": null, "electron_affinity_eV": null}, "structure": {"cell": {"a": 13.851, "b": 6.866, "c": 9.884, "beta": 126.35}, "sites": [["Ge", "4a", 0, 0.2456, 0], ["V", "4a", 0.1199, 0.4023, 0.8116], ["V", "4a", 0.2525, 0.0196, 0.7529], ["V", "4a", 0.3738, 0.3994, 0.6811], ["O", "4a", 0.0108, 0.3586, 0.8379], ["O", "4a", 0.0848, 0.4554, 0.1475], ["O", "4a", 0.144, 0.1157, 0.0877], ["O", "4a", 0.188, 0.1707, 0.8139], ["O", "4a", 0.2508, 0.499, 0.504], ["O", "4a", 0.3257, 0.1645, 0.6955], ["O", "4a", 0.3542, 0.1287, 0.4131], ["O", "4a", 0.4156, 0.4678, 0.3511], ["O", "4a", 0.4866, 0.3719, 0.661]], "relaxed_in": "r²SCAN+U (U = 1 eV on V)", "starting_structure": "a calculated one from the Alexandria database", "slab": {"atoms": 130, "thickness_A": 24.4, "surface_cell": {"a": 6.87, "b": 11.28, "gamma": 90.0}}}, "ground_state": {"method": "r²SCAN+U", "program": "dft", "energy_above_hull_meV_per_atom": 56, "magnetic_order": "ferromagnetic", "kind_of_order_is_decided_in_this_method": false}, "notes_on_the_results": {"notes": ["Those differ slightly, which adds to the error of any difference between the runs, and can by itself fail a check.", "The slab, or the cell that it's set against, may not have kept the crystal's state of spins and orbitals, since the slab has under a quarter of that cell's gap. So its figures are unreliable, and none is given as a value.", "The remaining notes are on the crystal's structure and ground state.", "The magnetic order is undecided, since the lowest states are too close to rank with confidence."], "on_the_method": {"known_error": "None applies, since it gives no value."}}, "run_times": {"this_property": ["The learned potential PET-OMat, first guess at the structure, which DFT may not use (26 atoms): 11 s on 4 vCPUs (Intel Xeon).", "The learned potential PET-OMat, screening and relaxations of candidate slabs, 6 runs: from 1.8 min (at most 96 atoms, 1 face) to 6.8 min (at most 96 atoms, 11 faces) on 16 vCPUs, summing to 21 min.", "r²SCAN+U single point, 2 runs (130 atoms, spin-polarised, cell with vacuum): 23 min (15 k-points) and 1.8 h (32 k-points) on 32 vCPUs.", "r²SCAN+U single point, 15 runs (spin-polarised): from 43 s (26 atoms, 96 k-points) to 13 min (130 atoms, 12 k-points, cell with vacuum) on 16 vCPUs (AMD EPYC), summing to 59 min.", "r²SCAN+U single point, 3 runs (130 atoms, spin-polarised, cell with vacuum): from 8.4 min (35 k-points) to 57 min (40 k-points) on 32 vCPUs (AMD EPYC), summing to 80 min.", "r²SCAN+U relaxation in a fixed cell, 6 runs (spin-polarised): from 1.9 min (26 atoms, 108 k-points, 8 steps) to 43 min (130 atoms, 8 k-points, cell with vacuum, 21 steps) on 16 vCPUs (AMD EPYC), summing to 84 min.", "r²SCAN+U relaxation in a fixed cell (130 atoms, 15 k-points, spin-polarised, cell with vacuum, 5 steps): 11 min on 32 vCPUs (AMD EPYC).", "r²SCAN+U single point with band energies, 3 runs (spin-polarised): from 13 s (26 atoms, 3×3×3 k-mesh, bands at 1 k-point) to 10 min (130 atoms, 15 k-points, bands at 17 k-points, cell with vacuum) on 16 vCPUs (AMD EPYC), summing to 11 min.", "HSE06 single point with band energies (26 atoms, 3×3×3 k-mesh, bands at 3 k-points, spin-polarised): 92 s on 16 vCPUs (AMD EPYC).", "Together these used 167 vCPU-hours.", "These runs were for 5 cuts of its faces together."]}}